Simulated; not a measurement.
{"formula": "SiTe", "space_group": "Cmc2_1", "property": "electric field gradients and quadrupole couplings", "method": {"name": "r²SCAN+rVV10", "program": "dft", "known_error": "In our tests on 74 crystals, 83 quadrupole couplings of various elements lay typically 10% from the measured ones, and within 25% four times in five, though small ones can be far off."}, "notes": ["The gradients are for atoms at rest. Vzz is the tensor's principal value of largest size.", "Spin–orbit coupling is left out, which can move the gradients at and beside Te. In our tests it moved some heavy elements' by next to nothing, and Bi's in Bi₂Se₃ by over half.", "The remaining notes are on the crystal's structure and ground state.", "Without spin–orbit coupling, a narrow gap in r²SCAN+rVV10 of a compound of Sb, Te, Hg or Tl can be too wide as well as too narrow."], "values": {"sites": {"Si": {"Vzz_1e21_V_per_m2": -3.07, "asymmetry": 0.62, "Vzz_axis": "along c"}, "Te": {"Vzz_1e21_V_per_m2": -58.3, "asymmetry": 0.39}}}, "structure": {"cell": {"a": 3.839, "b": 14.69, "c": 4.066}, "sites": [["Si", "4a", 0, 0.0414, 0], ["Te", "4a", 0, 0.3496, 0.3936]], "relaxed_in": "r²SCAN+rVV10", "starting_structure": "a calculated one from the Alexandria database"}, "ground_state": {"method": "r²SCAN+rVV10", "program": "dft", "energy_above_hull_meV_per_atom": 58, "magnetic_order": "none"}, "notes_on_the_results": {"notes": ["By Löwdin's projections, Si's p orbital along the axis of Vzz holds 0.96 electrons, and the two across it 0.83 each on average. These counts move charge from anions to cations, so they compare only between sites with like neighbours, and to about 0.03 electron. In our tests an imbalance of under 0.2 electron followed the gradient poorly.", "The remaining notes are on the crystal's structure and ground state.", "The crystal's relaxation began in space group P2_1 with 4 atoms in the primitive cell, and ended within 0.03 Å of the higher symmetry of space group Cmc2_1."]}, "run_times": {"this_property": ["r²SCAN+rVV10 single point with electric field gradients (4 atoms, 320 k-points): 9 s on 4 vCPUs (AMD EPYC).", "r²SCAN+rVV10 single point (4 atoms, 320 k-points): 14 s on 4 vCPUs (AMD EPYC).", "Together these used 92 vCPU-seconds."]}}